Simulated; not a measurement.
{"formula": "Ba7In2Se6F8", "space_group": "C2/m", "property": "Seebeck coefficient against doping and temperature", "of": {"carriers": "holes"}, "method": {"name": "Boltzmann equation at a constant relaxation time, on r²SCAN's bands with spin–orbit coupling", "program": "The DFT code and BoltzTraP2 26.3.1", "known_error": "In our only tests with gaps over 1 eV in r²SCAN, on three oxides and TiCoSb, whose gaps reach 2.2 eV, it fell short of all 14 measured coefficients, typically by a third. Our checks add no k-points between the lines that a note describes, so a value can occasionally be off by several times what they show, above all where many bands cross near an edge, as in a supercell."}, "notes": ["Each mass is that of one parabolic band with as many holes and the same conductivity or Seebeck coefficient.", "While one sign of carrier conducts, the coefficient depends on how the relaxation time changes with energy, and not on its length. The second set of values has scattering in proportion to the density of states, which in doped crystals missed measurements by more, nearly always falling short, and sometimes had the wrong sign.", "The highest power factor is sought among the dopings of 10¹⁷ to 10²¹ per cm³ that give the coefficient the carriers' own sign, and leave the Fermi level within 0.5 eV of the gap.", "Doping only moves the Fermi level in the static crystal's bands, which is crude at 10²¹ per cm³. Phonon drag and polarons are left out, and whether the crystal can be so doped or so heated isn't calculated.", "The remaining notes are on the crystal's structure and ground state.", "The gap in r²SCAN is typically 20 to 30% too narrow, by our tests."], "caution": "Some of these results are doubtful; see the notes after them.", "structure": {"cell": {"a": 24.162, "b": 4.412, "c": 10.941, "beta": 106.85}, "sites": [["Ba", "2a", 0, 0, 0], ["Ba", "4i", 0.1721, 0, 0.24], ["Ba", "4i", 0.3654, 0, 0.0988], ["Ba", "4i", 0.4578, 0, 0.6457], ["In", "4i", 0.1716, 0, 0.624], ["Se", "4i", 0.0674, 0, 0.6336], ["Se", "4i", 0.2383, 0, 0.8496], ["Se", "4i", 0.3113, 0, 0.4994], ["F", "4i", 0.064, 0, 0.2604], ["F", "4i", 0.113, 0, 0.9968], ["F", "4i", 0.3835, 0, 0.836], ["F", "4i", 0.4766, 0, 0.1203]], "relaxed_in": "r²SCAN", "starting_structure": "a measured one from the Crystallography Open Database"}, "values": {"net_doping_per_cm3": [1e+18, 1e+19, 1e+20, 1e+21], "seebeck_coefficient_microvolt_per_K": {"300 K": [549, 351, 156, 45], "600 K": [631, 433, 239, 88], "900 K": [694, 496, 301, 131]}, "seebeck_coefficient_with_scattering_by_density_of_states_microvolt_per_K": {"300 K": [519, 321, 123, -23], "600 K": [586, 388, 191, 16], "900 K": [637, 440, 243, 63]}, "seebeck_coefficient_by_axis_microvolt_per_K": {"best conducting": {"300 K": [552, 354, 160, 11], "600 K": [625, 427, 231, 69], "900 K": [686, 488, 292, 125]}, "second": {"300 K": [525, 326, 125, 171], "600 K": [626, 429, 247, 156], "900 K": [725, 527, 336, 155]}, "third": {"300 K": [728, 536, 384, 17], "600 K": [779, 579, 359, 58], "900 K": [715, 516, 310, 118]}}, "conductivity_over_relaxation_time_1e18_per_ohm_m_s": {"300 K": [0.019, 0.19, 1.7, 6.9], "600 K": [0.012, 0.12, 1.1, 6.2], "900 K": [0.0078, 0.077, 0.74, 5.2]}, "conductivity_over_relaxation_time_by_axis_1e18_per_ohm_m_s": {"best conducting": {"300 K": [0.047, 0.46, 4.2, 16], "600 K": [0.029, 0.28, 2.6, 14], "900 K": [0.018, 0.18, 1.7, 11]}, "second": {"300 K": [0.01, 0.1, 0.83, 4.3], "600 K": [0.0053, 0.052, 0.47, 4.2], "900 K": [0.0038, 0.038, 0.37, 3.4]}, "third": {"300 K": [0.00038, 0.0038, 0.043, 0.6], "600 K": [0.0013, 0.013, 0.13, 0.75], "900 K": [0.0012, 0.012, 0.12, 0.72]}}, "undoped_seebeck_coefficient_microvolt_per_K": {"900 K": -770}, "undoped_seebeck_coefficient_with_scattering_by_density_of_states_microvolt_per_K": {"900 K": -946}, "undoped_seebeck_coefficient_by_axis_microvolt_per_K": {"best conducting": {"900 K": -788}, "second": {"900 K": -784}, "third": {"900 K": -154}}, "undoped_conductivity_over_relaxation_time_1e18_per_ohm_m_s": {"900 K": 0.00028}, "undoped_conductivity_over_relaxation_time_by_axis_1e18_per_ohm_m_s": {"best conducting": {"900 K": 0.00068}, "second": {"900 K": 0.00013}, "third": {"900 K": 2.3e-05}}, "undoped_carriers_of_each_sign_per_cm3": {"900 K": 4300000000000000.0}, "fermi_level_below_the_valence_band_top_eV": {"300 K": [-0.11, -0.05, 0.02, 0.15], "600 K": [-0.28, -0.16, -0.04, 0.13], "900 K": [-0.48, -0.3, -0.12, 0.09]}, "conductivity_mass_in_electron_masses": {"300 K": [1.5, 1.5, 1.7, 4.1], "600 K": [2.4, 2.4, 2.6, 4.6], "900 K": [3.6, 3.6, 3.8, 5.4]}, "seebeck_mass_in_electron_masses": {"300 K": [1.5, 1.5, 1.4, 1.5], "600 K": [1.5, 1.5, 1.4, 1.6], "900 K": [1.6, 1.6, 1.6, 1.7]}, "highest_power_factor_over_relaxation_time_1e10_W_per_m_K2_s": {"300 K": 4.2, "600 K": 6.7, "900 K": 9.5}, "doping_at_that_power_factor_per_cm3": {"300 K": 7e+19, "600 K": 2e+20, "900 K": 5e+20}, "seebeck_coefficient_at_that_power_factor_microvolt_per_K": {"300 K": 182, "600 K": 179, "900 K": 173}, "gap_of_these_bands_eV": 1.66}, "ground_state": {"method": "r²SCAN", "program": "dft", "energy_above_hull_meV_per_atom": 0, "magnetic_order": "none"}, "notes_on_the_results": {"notes": ["The bands have a gap of 1.66 eV, against a gap of 1.70 eV without spin–orbit coupling.", "Within 0.3 eV of their top, the valence bands have maxima at Γ (one valley), at Γ (one valley, 0.16 eV lower) and at the zone-boundary point k = (1, 0, −0.5) (one valley, 0.27 eV lower). Here k is in the reciprocal axes of the conventional cell. Valleys with a barrier of under 15 meV between them count as one. Where two bands cross, the interpolation can make the crossing look like a valley.", "The sums count the calculated bands' states within 1.2 eV of the band edges, with BoltzTraP2's limit on the Fermi function's argument (fd._FD_XMAX) set to 60. For the second set, our script finds the mean squared velocity at each energy in bins of 0.005 meV, on up to eight randomly shifted k-meshes.", "BoltzTraP2 interpolated the bands from 464 k-points that symmetry leaves distinct, and misses further points near the edges by about 1 meV. The crystal's lattice planes lie up to 11.6 Å apart, so each k-point near a band edge was put on a line of 16 across the zone, at right angles to those planes. As a check, the sums were repeated with lines of half as many, and with a Fourier series that is smoother from one line to the next, each time with other random shifts. That changes the given tables of Seebeck coefficients and conductivities by 5% or less, with a coefficient's size taken as at least 86 μV/K and at most 500.", "The undoped values hang on the gap, and the coefficient above all on the assumption that electrons and holes have the same relaxation time. At 900 K they hold only for a perfect crystal, since a real one's defects can outnumber so few carriers. At 300 and 600 K so few carriers cross the gap that they aren't given.", "The values without an axis are for grains of all orientations side by side. In so low a symmetry the axes are the conductivity's principal ones, which are found anew at each doping and temperature. It can conduct under 5% as well along the third as it does at best, so the coefficient there is of little use."]}, "run_times": {"this_property": ["r²SCAN+SOC single point with band energies, 3 runs (23 atoms, 25 k-points): from 52 s (bands at 28 k-points) to 87 s (bands at 71 k-points) on 16 vCPUs (AMD EPYC), summing to 3.3 min.", "r²SCAN+SOC single point with band energies, 3 runs (23 atoms, 25 k-points, bands at 114 k-points): 4.3 to 4.5 min each on 16 vCPUs (Intel Xeon), summing to 13 min.", "BoltzTraP2, band interpolation and Boltzmann transport, 3 runs (23 atoms, 12 bands): from 10 s (238 irreducible k-points) to 17 s (464 irreducible k-points) on 4 vCPUs (AMD EPYC), summing to 44 s.", "BoltzTraP2, band interpolation and search for valleys (23 atoms, 12 bands, 128 irreducible k-points): 2 s on 4 vCPUs (Intel Xeon).", "Together these used 4.4 vCPU-hours."]}}